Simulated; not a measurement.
{"material": "amorphous Ge₃₀Sb₁₅Se₃₇Te₁₈", "nominal_atomic_percent": {"Ge": 30.0, "Sb": 15.0, "Se": 37.0, "Te": 18.0}, "how_its_cells_were_made": "A learned potential (a NEP) cooled 6 melts of about 100 atoms (starting temperature 1200 K) at 0.7 K/ps, under 0.3 GPa, and another, PET-MAD, annealed them. VASP, in r²SCAN+rVV10 without spin, then relaxed each glass's atoms and volume at 0 K. The melts were cooled under a load, which was chosen to bring six trial glasses near their measured densities. So fast a quench leaves more disorder than a real glass has, and the composition may really crystallise or unmix.", "cell": "Number 6 of 6. One cell's values scatter about the glass's.", "atoms_in_the_cell": {"Ge": 31, "Sb": 16, "Se": 38, "Te": 18}, "structure": {"method": "A learned potential's quench, last relaxed in r²SCAN+rVV10 by our DFT code.", "cubic_cell_side_angstrom": 14.651, "positions_angstrom": {"Ge": [[7.01, 12.89, 11.01], [9.59, 9.02, 11.04], [4.81, 13.57, 13.98], [12.65, 13.49, 13.32], [5.53, 13.1, 8.88], [0.43, 4.04, 13.21], [6.74, 5.59, 8.03], [8.18, 8.18, 2.38], [3.53, 14.6, 8.34], [10.6, 3.85, 1.32], [1.06, 7.15, 14.58], [11.95, 9.85, 8.0], [13.5, 4.03, 8.75], [6.72, 14.42, 5.71], [4.83, 7.01, 1.04], [11.47, 13.25, 2.03], [6.35, 9.01, 5.81], [13.52, 11.34, 4.14], [4.06, 5.15, 11.4], [0.1, 12.82, 9.74], [0.03, 1.15, 6.73], [11.39, 6.5, 10.5], [13.45, 9.46, 5.85], [4.63, 0.7, 2.77], [5.79, 6.85, 4.67], [13.32, 1.8, 0.26], [14.52, 10.62, 0.99], [12.57, 1.98, 5.44], [2.01, 3.23, 9.31], [10.79, 12.29, 10.25], [3.92, 2.5, 7.66]], "Sb": [[13.33, 5.14, 2.79], [8.53, 2.97, 5.92], [12.14, 8.66, 11.9], [2.57, 10.27, 7.59], [2.83, 11.8, 11.95], [5.62, 3.2, 2.72], [3.21, 7.75, 11.14], [6.27, 8.26, 8.73], [10.33, 13.34, 5.92], [1.98, 3.02, 3.37], [9.76, 0.71, 12.81], [7.47, 2.01, 0.83], [10.51, 9.51, 14.22], [4.86, 2.88, 14.61], [10.31, 8.2, 6.31], [2.5, 9.12, 3.52]], "Se": [[1.74, 2.75, 6.01], [5.28, 11.48, 12.95], [5.59, 4.87, 6.04], [12.19, 10.76, 2.17], [12.63, 4.18, 6.56], [12.14, 7.97, 4.49], [13.65, 13.91, 0.84], [2.29, 0.69, 2.3], [14.54, 1.84, 9.17], [8.63, 4.27, 0.14], [8.28, 9.61, 12.91], [6.96, 12.42, 6.96], [14.11, 2.58, 2.95], [8.97, 4.72, 7.8], [6.91, 1.49, 7.36], [2.45, 13.41, 14.11], [12.03, 4.18, 10.64], [4.47, 10.98, 9.41], [1.7, 4.95, 0.57], [1.03, 8.48, 5.65], [0.84, 5.32, 8.94], [14.29, 8.13, 1.55], [13.88, 11.9, 12.19], [3.64, 6.67, 3.63], [12.44, 0.98, 12.3], [7.49, 6.05, 3.17], [9.01, 6.73, 10.53], [0.97, 11.68, 3.08], [11.06, 1.54, 1.27], [5.78, 7.97, 11.4], [10.13, 7.52, 1.18], [12.56, 13.66, 4.39], [5.81, 13.67, 1.5], [12.45, 4.96, 0.3], [10.84, 4.67, 3.54], [10.32, 12.98, 13.74], [4.47, 14.48, 4.97], [2.54, 3.25, 11.77]], "Te": [[5.73, 3.85, 9.78], [6.18, 0.46, 12.31], [1.43, 13.55, 6.96], [0.48, 10.11, 9.53], [10.58, 1.25, 7.17], [4.52, 10.63, 4.83], [2.65, 14.4, 10.81], [6.24, 9.33, 1.19], [9.16, 14.49, 10.17], [9.03, 10.57, 9.02], [0.2, 6.56, 12.21], [3.13, 8.67, 14.22], [8.56, 9.83, 4.43], [3.6, 7.57, 7.98], [5.75, 5.28, 13.41], [12.36, 13.01, 8.17], [8.51, 14.56, 3.86], [12.52, 7.15, 8.24]]}}, "density": {"method": "The volume that VASP's r²SCAN+rVV10 gave after the learned potential's quench.", "known_error": "It was about 4% under the measured density in 32 chalcogenide glasses and films.", "g_per_cm3": 5.01}, "thermal_conductivity": {"method": "Calculated by the harmonic theory of Allen and Feldman, in r²SCAN+rVV10 without spin, by our plane-wave PAW DFT code. That relaxed the cell's atoms again at its volume, to 0.003 eV/Å, and found its force constants by perturbation theory, at 300 eV and Γ. They were interpolated to 4×4×4 wavevectors, with the long-ranged forces of the Born charges. A mode's diffusivity sums its couplings to the others by the heat flux, and we gave that sum's delta function a Gaussian's standard deviation of 0.35 meV, which is four spacings of the lower half of the modes. The modes have Bose–Einstein statistics, and the structure is frozen at every temperature. Anharmonicity, the long free paths of sound waves, any electrons' heat and a film's interfaces are left out.", "known_error": "It usually reads low, and it failed its check on changes. For about 35 chalcogenide glasses and films at room temperature, it gave a median of about 0.75 of the measured value, and 0.6 to 1.15 for eight in ten. Most bulk selenides read about 0.7, as did Ge₂Sb₂Te₅, the best-measured film, while one laboratory's films and two Te-rich glasses mostly read high. It followed the changes among bulk Ge–Ga–Se glasses, but among like tellurides it did worse than assuming none. Other temperatures are unchecked, and many such glasses soften or crystallise below 600 K.", "at_300_k_w_per_m_k": 0.155, "along_x_y_and_z_at_300_k_w_per_m_k": [0.17, 0.132, 0.163], "by_temperature_w_per_m_k": {"100 K": 0.143, "150 K": 0.15, "200 K": 0.153, "250 K": 0.154, "300 K": 0.155, "400 K": 0.156, "500 K": 0.156, "600 K": 0.157}}, "dielectric_response": {"method": "Perturbation theory in r²SCAN+rVV10 by our DFT code, on one shifted k-point, with the ions' part from the harmonic modes at Γ. One soft mode can dominate that part in a cell.", "known_error": "These weren't checked against measurements, and defect levels in a quenched cell's gap can inflate them. In 99 chalcogenide cells the electronic constant was a median 6% above that of a method in VASP, and the static one 9%. In this cell, the program warned that the k-points may be too few for this response.", "electronic_dielectric_constant": 11.9, "static_dielectric_constant": 26.3, "mean_born_charges_e": {"Ge": 2.21, "Sb": 2.44, "Se": -2.01, "Te": -1.73}}, "run_times": ["r²SCAN+rVV10 relaxation, perturbation theory with a field and Allen–Feldman sums in our DFT code (103 atoms): 1,496 s on 16 vCPUs (AMD EPYC)."]}